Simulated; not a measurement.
{"film": "amorphous Ga–Zn oxide (Ga:Zn = 1:5)", "defect": "one added H", "series": "Added H atoms in amorphous Ga–Zn oxide (Ga:Zn = 1:5), from site to site", "method": "Plane-wave PAW DFT in our DFT code, at the one k-point (¼, ¼, ¼) and at the film's own fixed lattice. r²SCAN found the structures, with the middle of a smooth cutoff at 330 eV in the searches and then at 540 eV. HSE06, DD-PBE0 and HISS are single points at those structures, at 510 eV. DD-PBE0 has 1/ε∞ = 0.288 of exact exchange, by the film's calculated ε∞, and HISS is a double range-separated hybrid. An even number of electrons was relaxed without spin, and then tested for a lower magnetic state in r²SCAN, but in the hybrids only at saddles with a narrow gap. \"HSE06, relaxed\" is no single point, but has each structure converged again in HSE06. At each charge DFT relaxed starting structures about the site, and for a full shell that stayed there a learned potential proposed more. The lowest form at the site was taken, which needn't be the lowest in the cell. Where hops were searched, it then settled, step by step, into any lower minimum that it reaches with its electrons kept, either over less than 0.2 eV or, if that minimum is no hop away, by a way no higher than its lowest hop. Values are for the settled form unless they say otherwise. H was searched throughout one sphere, of radius 3.5 Å about an O, so its forms lie at different places. At +1 it's a hydroxyl. At −1 it was searched as H⁻ on metal, and separately as a hydroxyl beside two electrons that metals trap within 4.2 Å of the H, and a level takes the lower of those in each method unless it says otherwise. That second search mostly began by drawing two metals together as the O between them made way. It had no learned potential, hops or settling, so how fast its form arises is unknown, and charge 0 wasn't started from it. A hop moves an O or H by over 1.5 Å to another site, or changes what an H is bonded to. It keeps any trapped electrons at every minimum and saddle on its way, and in r²SCAN has a barrier back of at least 0.15 eV. Its barrier is r²SCAN's highest saddle over the start, with no zero-point energy or correction for images. Where it has several, those within 0.1 eV of that one were tested too, and some lower ones, as where its prefactor is large. Its rate adds the waiting time over any of them that lengthens the wait by a quarter or more in some method. An untested one may still be the slowest. A rate is along that one way, and counts no time in any minimum but the start. A hop's end may fall further. A single hop may be undone, so these aren't the activation energies of diffusion. Climbing-image nudged elastic bands (NEBs) ran towards the likeliest neighbouring minima. A saddle was sought at each hump, and any that converged was relaxed down both sides, until saddles, or NEBs with no hump, joined the two ends, or a few rounds had run. The lowest hops found are given, with each sort of end in turn. Rates are from harmonic transition-state theory with quantum modes and no thermal expansion, times Skodje and Truhlar's tunnelling factor for a parabolic barrier. A prefactor is one saddle's rate divided by exp(−barrier/kT), so it includes the zero-point energy, which the barrier leaves out. Every method's rate has r²SCAN's prefactor, in which any other mode within 15 cm⁻¹ of zero counts as 15. The modes are the whole cell's, at the lower cutoff. Structures and charges are r²SCAN's. In, Ga and Zn count as bonded to O within 2.65, 2.35 and 2.5 Å, and to H within 2.45, 2.2 and 2.25. A bond to O is broken or made if it passes that by 0.15 Å on both sides. Coordinates are in Å from the O, the vacant site, the H or the middle of two H.", "film's_making": "The film is modelled by 7 cubic, periodic and stoichiometric cells of 150 atoms, with no surface and no hydrogen of their own. A learned potential cooled each from a melt, at 30 K/ps from 1,900 to 700 K, at no pressure. Most compositions were cooled more slowly, but those like this one then tend to crystallise. 1 more of this film's cells was dropped for beginning to crystallise. r²SCAN relaxed the cells to zero pressure, though a cube keeps a shear stress of about 1 GPa, and aged them: it put a vacancy (neutral, and +2) or a proton at each O, or a hydride beside each metal atom, relaxed, undid that and relaxed again, and kept any form that was over 0.04 eV lower with no O–O or metal–metal bond. A wider search can still find lower ones. A sputtered or ALD film isn't made so, and its structure may differ.", "known_errors": "At 34 sites r²SCAN's search was repeated with twice the effort and another seed. Of their 50 lowest barriers, 37 stayed within 0.05 eV. The rest moved by a median of 24%, and three several-fold, mostly as the defect began in another form. At the full cutoff and with opposite finite differences, 12 hops' r²SCAN prefactors moved by 0.08 of a decade (root mean square; 20%), but the harmonic approximation itself wasn't tested. Converged again in cells eight times as large, in r²SCAN at the lower cutoff, 61 barriers moved by 0.10 eV (root mean square; 12% of their mean), and most where the defect rearranges the film widely. Nine more had saddles whose filled level lay over r²SCAN's conduction edge or within 0.3 eV of it, and at least four of those ionised. Even with their electrons kept at the defect, the nine fell by 25% on average (17% in HSE06 at those structures), and two by over 75%. At the same structures, 31 r²SCAN barriers differed in VASP by 0.05 eV (root mean square; 6%). Against the RPA at the same structures, 36 barriers of defects with H were on average 12% lower in r²SCAN, and 7 to 8% in HSE06 and DD-PBE0, while HISS's scattered by 12%. For 24 of bare vacancies, the root mean square difference was 5% in HSE06 and DD-PBE0, 10% in r²SCAN and 14% in HISS. ", "lab_check": "We found no measurement of single hops in a film, or of H⁻'s, so only H⁺'s long-range diffusion was tested. For H⁺ in crystalline In₂O₃, HSE06's diffusivity at 450 °C was 6 times the measured one, within our bar of 30 times, but its activation energy was 44% (0.21 eV) too high, which misses our bar of 25%. In amorphous InGaZnO₄, HSE06's diffusivity (a geometric mean of eight cells) was off from four measured ones by a factor of 12 (from the logarithms' root mean square), within the bar of 30, being about 12 times too low at 100 °C and 19 times too high at 400. Its activation energy was 54% (0.44 eV) over the slope through those four, which misses the bar of 25%, and the other methods' were 46 to 68% over. The search was widened after the first comparison, in which HSE06 had a factor of 14 and 61%. The four are from one study, by way of a later paper's figure, of films rich in H whose ratio we took to be 1:1:1, and don't lie on one line: deuterium's slope up to 200 °C is 0.89 eV, and H's from 300 °C is 1.29. In crystalline ZnO, where we set no bar as measured slopes disagree, HSE06's diffusivity at 300 °C was about 85 times two measured ones, which traps may lower. Models of films' anneals and transistors' drift that were built on like calculations have missed their tests against measurements.", "cell": {"atoms": "Ga12 Zn60 O78", "side_Å": 12.43, "film's_density_g/cm³": 5.27}, "site": "cell 1, site 107, an O that was chosen at random, apart from its cell's others", "charges": [{"charge": "+1", "start": {"hydrogen_is": "a hydroxyl", "hydrogen": [{"nearest_O_Å": 0.967, "next_O_Å": 2.48, "between_those_O_Å": 3.28, "nearest_O's_metals": "Zn at 1.94 Å (4 O), Zn at 2.08 Å (4 O), Zn at 2.12 Å (4 O)", "Bader_charge_e": 0.57}]}, "search": "18 relaxations at neighbouring places, 40 NEBs and 47 saddles", "hops": [{"hop": "the proton moves to another O", "saddles_on_the_way": 1, "H_moves_Å": [1.04], "film's_change": {"furthest_move": "Zn by 0.55 Å", "move_over_0.5_Å": "1 Zn and 1 O", "bonds_broken": "2 Zn–O"}, "saddle": {"its_unstable_mode_moves_most": "H", "hydrogen": [{"nearest_O_Å": 1.239, "next_O_Å": 1.25, "between_those_O_Å": 2.48, "nearest_O's_metals": "Zn at 1.96 Å (4 O), Zn at 2.03 Å (4 O), Zn at 2.18 Å (4 O)", "Bader_charge_e": 0.61}], "atoms_within_3.5_Å_of_the_moving_H_xyz": "H 0.00 0.00 0.00; O 0.58 -1.05 -0.33; O -0.58 1.05 0.34; Zn 1.39 0.14 -1.76; Zn -1.07 -2.10 -0.28; Zn -0.85 0.79 2.20; Zn 0.69 2.66 0.22; O -0.19 0.01 -2.87; O 2.00 1.84 -0.97; O -2.75 -1.07 -0.75; Zn -1.82 2.43 -0.54; Zn -2.06 -0.21 -2.41; Zn 1.99 -2.35 -1.36; O -1.66 -0.85 2.90", "imaginary_wavenumber_cm⁻¹": 1054}, "end": {"hydrogen_is": "a hydroxyl", "hydrogen": [{"nearest_O_Å": 1.002, "next_O_Å": 1.67, "between_those_O_Å": 2.67, "nearest_O's_metals": "Zn at 1.97 Å (4 O), Zn at 2.01 Å (4 O)", "Bader_charge_e": 0.61}]}, "end_over_the_start_eV": {"r²SCAN": 0.12, "HSE06": 0.09, "DD-PBE0": 0.09, "HISS": 0.07, "HSE06, relaxed": 0.09}, "barrier_eV": {"r²SCAN": 0.31, "HSE06": 0.32, "DD-PBE0": 0.33, "HISS": 0.34, "HSE06, relaxed": 0.32}, "barrier's_range_across_methods": {"eV": 0.03, "percent_of_their_mean": 9}, "zero-point_change_eV": -0.11, "rates": {"100 °C": {"prefactor_THz": 250.0, "log10_of_the_rate_per_second": {"r²SCAN": 10.2, "HSE06": 10.1, "DD-PBE0": 10.0, "HISS": 9.8, "HSE06, relaxed": 10.1}, "range_in_decades": 0.4, "H's_rate_over_D's": 4.6}, "250 °C": {"prefactor_THz": 71.0, "log10_of_the_rate_per_second": {"r²SCAN": 10.9, "HSE06": 10.8, "DD-PBE0": 10.7, "HISS": 10.6, "HSE06, relaxed": 10.8}, "range_in_decades": 0.3, "H's_rate_over_D's": 3.1}, "400 °C": {"prefactor_THz": 36.0, "log10_of_the_rate_per_second": {"r²SCAN": 11.2, "HSE06": 11.2, "DD-PBE0": 11.1, "HISS": 11.0, "HSE06, relaxed": 11.2}, "range_in_decades": 0.2, "H's_rate_over_D's": 2.5}}}, {"hop": "the proton moves to another O", "saddles_on_the_way": 2, "H_moves_Å": [1.9], "film's_change": {"furthest_move": "Zn by 1.06 Å", "move_over_0.5_Å": "4 Zn and 1 O", "bonds_broken": "5 Zn–O", "bonds_made": "6 Zn–O"}, "saddle": {"its_unstable_mode_moves_most": "H", "hydrogen": [{"nearest_O_Å": 1.167, "next_O_Å": 1.31, "between_those_O_Å": 2.45, "nearest_O's_metals": "Ga at 1.89 Å (4 O), Zn at 2.05 Å (4 O), Zn at 2.08 Å (4 O)", "Bader_charge_e": 0.62}], "atoms_within_3.5_Å_of_the_moving_H_xyz": "H 0.00 0.00 0.00; O -0.49 -0.93 -0.51; O 0.80 0.98 0.33; Zn -0.36 -0.10 -2.38; Zn 1.11 -2.19 -0.11; Zn 2.39 0.36 -0.88; O -1.36 1.46 -1.64; Zn 1.04 0.81 2.24; Zn -0.06 2.57 -0.47; Ga -2.09 -1.94 -0.46; O 0.18 -0.83 2.94; O 1.57 0.12 -2.62; O 2.80 -1.30 -0.04; Zn -2.89 0.92 -0.61", "imaginary_wavenumber_cm⁻¹": 793}, "end": {"hydrogen_is": "a hydroxyl", "hydrogen": [{"nearest_O_Å": 0.972, "next_O_Å": 2.3, "between_those_O_Å": 3.03, "nearest_O's_metals": "Ga at 1.93 Å (4 O), Zn at 2.09 Å (4 O), Zn at 2.14 Å (4 O)", "Bader_charge_e": 0.6}]}, "end_over_the_start_eV": {"r²SCAN": 0.38, "HSE06": 0.39, "DD-PBE0": 0.39, "HISS": 0.38, "HSE06, relaxed": 0.39}, "barrier_eV": {"r²SCAN": 0.62, "HSE06": 0.64, "DD-PBE0": 0.66, "HISS": 0.69, "HSE06, relaxed": 0.64}, "barrier's_range_across_methods": {"eV": 0.07, "percent_of_their_mean": 11}, "zero-point_change_eV": -0.1, "rates": {"100 °C": {"prefactor_THz": 690.0, "log10_of_the_rate_per_second": {"r²SCAN": 6.5, "HSE06": 6.2, "DD-PBE0": 5.9, "HISS": 5.5, "HSE06, relaxed": 6.2}, "range_in_decades": 1.0, "H's_rate_over_D's": 4.2}, "250 °C": {"prefactor_THz": 240.0, "log10_of_the_rate_per_second": {"r²SCAN": 8.4, "HSE06": 8.2, "DD-PBE0": 8.0, "HISS": 7.7, "HSE06, relaxed": 8.2}, "range_in_decades": 0.7, "H's_rate_over_D's": 2.9}, "400 °C": {"prefactor_THz": 130.0, "log10_of_the_rate_per_second": {"r²SCAN": 9.5, "HSE06": 9.3, "DD-PBE0": 9.2, "HISS": 9.0, "HSE06, relaxed": 9.3}, "range_in_decades": 0.6, "H's_rate_over_D's": 2.3}}}, {"hop": "the proton moves to another O", "saddles_on_the_way": 3, "at_the_highest": "a rearrangement on the way", "H_moves_Å": [2.79], "film's_change": {"furthest_move": "Zn by 1.19 Å", "move_over_0.5_Å": "5 Zn and 2 O", "bonds_broken": "5 Zn–O", "bonds_made": "4 Zn–O"}, "saddle": {"its_unstable_mode_moves_most": "H", "hydrogen": [{"nearest_O_Å": 0.975, "next_O_Å": 2.21, "between_those_O_Å": 3.07, "nearest_O's_metals": "Zn at 1.94 Å (4 O), Zn at 2.14 Å (4 O), Zn at 2.44 Å (5 O)", "Bader_charge_e": 0.56}], "atoms_within_3.5_Å_of_the_moving_H_xyz": "H 0.00 0.00 0.00; O 0.57 -0.68 -0.41; Zn 0.68 -1.49 1.35; Zn -0.60 0.81 -1.94; O -1.50 1.58 -0.34; Zn 2.09 0.79 -0.68; O -0.84 -0.24 2.22; O 1.52 1.70 0.87; Zn -2.37 0.31 1.04; Zn -0.23 2.55 0.94; O 1.13 1.55 -2.27; O -1.65 -0.68 -2.68; Zn -2.59 -1.66 -1.27; Zn 2.24 0.88 2.47; Zn 2.09 -1.82 -2.08", "imaginary_wavenumber_cm⁻¹": 91}, "end": {"hydrogen_is": "a hydroxyl", "hydrogen": [{"nearest_O_Å": 0.993, "next_O_Å": 1.7, "between_those_O_Å": 2.63, "nearest_O's_metals": "Zn at 2.07 Å (4 O), Zn at 2.07 Å (4 O), Zn at 2.18 Å (5 O)", "Bader_charge_e": 0.59}]}, "end_over_the_start_eV": {"r²SCAN": 0.48, "HSE06": 0.45, "DD-PBE0": 0.43, "HISS": 0.37, "HSE06, relaxed": 0.44}, "barrier_eV": {"r²SCAN": 1.01, "HSE06": 0.99, "DD-PBE0": 0.98, "HISS": 0.94, "HSE06, relaxed": 0.99}, "barrier's_range_across_methods": {"eV": 0.06, "percent_of_their_mean": 6}, "zero-point_change_eV": 0.02, "rates": {"100 °C": {"prefactor_THz": 16.0, "log10_of_the_rate_per_second": {"r²SCAN": -0.4, "HSE06": -0.2, "DD-PBE0": 0.0, "HISS": 0.5, "HSE06, relaxed": -0.2}, "range_in_decades": 0.9, "H's_rate_over_D's": 1.0}, "250 °C": {"prefactor_THz": 20.0, "log10_of_the_rate_per_second": {"r²SCAN": 3.6, "HSE06": 3.8, "DD-PBE0": 3.9, "HISS": 4.2, "HSE06, relaxed": 3.7}, "range_in_decades": 0.6, "H's_rate_over_D's": 1.0}, "400 °C": {"prefactor_THz": 21.0, "log10_of_the_rate_per_second": {"r²SCAN": 5.8, "HSE06": 5.9, "DD-PBE0": 6.0, "HISS": 6.3, "HSE06, relaxed": 5.9}, "range_in_decades": 0.5, "H's_rate_over_D's": 1.0}}}]}, {"charge": "−1", "start": {"hydrogen_is": "H on metal", "hydrogen": [{"nearest_O_Å": 2.644, "its_metals": "Zn at 1.62 Å (3 O), Zn at 1.75 Å (3 O), Zn at 2.23 Å (4 O)", "Bader_charge_e": -0.43}]}, "search": "22 relaxations at neighbouring places, 20 NEBs and 27 saddles", "ionising": "It can give electrons to the conduction band, as it becomes a hydroxyl. In r²SCAN the lowest such way found has its top 1.49 eV over the start. That is only an upper bound, and has no rate, since the band lies well over its true edge at this k-point.", "hops": [{"hop": "H moves among the metals", "saddles_on_the_way": 2, "H_moves_Å": [3.12], "film's_change": {"furthest_move": "O by 1.79 Å", "move_over_0.5_Å": "5 O and 5 Zn", "bonds_broken": "5 Zn–O", "bonds_made": "6 Zn–O"}, "saddle": {"its_unstable_mode_moves_most": "H", "hydrogen": [{"nearest_O_Å": 2.399, "its_metals": "Ga at 1.82 Å (4 O), Zn at 2.02 Å (4 O)", "Bader_charge_e": -0.48}], "atoms_within_3.5_Å_of_the_moving_H_xyz": "H 0.00 0.00 0.00; Ga 0.54 0.90 -1.48; Zn 1.36 -1.50 -0.10; Zn -0.46 2.15 0.96; O -1.05 0.04 -2.16; O 2.21 0.01 -1.14; O 1.01 2.36 -0.34; O 1.16 -1.51 1.83; O -2.75 -0.45 0.70; Zn -2.65 0.42 -1.05; O -0.57 1.21 2.66; Zn -0.24 -1.76 -2.47; Zn 2.75 1.45 0.15; Zn 1.10 0.27 2.91; O -2.15 2.30 -0.60; Zn -1.97 -0.21 2.54; Zn -2.55 -2.25 -0.18; O 0.96 -2.98 -1.37", "imaginary_wavenumber_cm⁻¹": 176}, "end": {"hydrogen_is": "H on metal", "hydrogen": [{"nearest_O_Å": 2.465, "its_metals": "Zn at 1.67 Å (4 O), Zn at 1.99 Å (4 O), Zn at 2.21 Å (4 O)", "Bader_charge_e": -0.44}]}, "end_over_the_start_eV": {"r²SCAN": 0.77, "HSE06": 0.77, "DD-PBE0": 0.78, "HISS": 0.87, "HSE06, relaxed": 0.77}, "barrier_eV": {"r²SCAN": 0.99, "HSE06": 0.98, "DD-PBE0": 1.0, "HISS": 1.11, "HSE06, relaxed": 0.99}, "barrier's_range_across_methods": {"eV": 0.13, "percent_of_their_mean": 13}, "zero-point_change_eV": -0.06, "rates": {"100 °C": {"prefactor_THz": 25.0, "log10_of_the_rate_per_second": {"r²SCAN": 0.0, "HSE06": 0.2, "DD-PBE0": -0.1, "HISS": -1.6, "HSE06, relaxed": 0.1}, "range_in_decades": 1.8, "H's_rate_over_D's": 1.4}, "250 °C": {"prefactor_THz": 17.0, "log10_of_the_rate_per_second": {"r²SCAN": 3.7, "HSE06": 3.8, "DD-PBE0": 3.6, "HISS": 2.5, "HSE06, relaxed": 3.7}, "range_in_decades": 1.3, "H's_rate_over_D's": 1.3}, "400 °C": {"prefactor_THz": 14.0, "log10_of_the_rate_per_second": {"r²SCAN": 5.7, "HSE06": 5.8, "DD-PBE0": 5.7, "HISS": 4.8, "HSE06, relaxed": 5.8}, "range_in_decades": 1.0, "H's_rate_over_D's": 1.2}}}, {"hop": "from H on metal to a hydroxyl", "saddles_on_the_way": 1, "H_moves_Å": [3.43], "film's_change": {"furthest_move": "Zn by 0.63 Å", "move_over_0.5_Å": "1 Zn", "bonds_broken": "1 Zn–O"}, "saddle": {"its_unstable_mode_moves_most": "H", "hydrogen": [{"nearest_O_Å": 1.327, "next_O_Å": 2.88, "between_those_O_Å": 3.12, "nearest_O's_metals": "Zn at 2.00 Å (4 O), Zn at 2.02 Å (4 O), Zn at 2.03 Å (4 O)", "its_metals": "Zn at 1.85 Å (3 O), Zn at 1.97 Å (4 O), Zn at 2.03 Å (3 O), Zn at 2.09 Å (4 O)", "Bader_charge_e": 0.01}], "atoms_within_3.5_Å_of_the_moving_H_xyz": "H 0.00 0.00 0.00; O 0.39 0.16 1.26; Zn -0.09 0.65 -1.73; Zn 1.51 -1.22 0.30; Zn -1.40 -1.39 -0.48; Zn -1.41 1.02 1.17; O -2.63 -0.57 1.00; O 0.28 2.57 -1.32; O -2.43 1.79 -0.43; Zn 1.69 1.00 2.57; O 1.45 -2.74 -1.07; O 3.18 -0.52 -0.74; O -1.29 -3.12 0.34", "imaginary_wavenumber_cm⁻¹": 1281}, "end": {"hydrogen_is": "a hydroxyl", "hydrogen": [{"nearest_O_Å": 0.974, "next_O_Å": 2.15, "between_those_O_Å": 3.04, "nearest_O's_metals": "Zn at 2.04 Å (4 O), Zn at 2.07 Å (4 O), Zn at 2.21 Å (4 O)", "Bader_charge_e": 0.57}], "trapped_electrons": {"of_the_highest_filled_level": "Zn with 2 O has 18% (and gains 0.64 e), Zn with 3 O has 12% (and gains 0.32 e), Zn with 4 O has 8% (and gains 0.19 e)", "closest_of_those_metals": "Zn–Zn at 2.60 Å, against 3.26 in the perfect film"}}, "end_over_the_start_eV": {"r²SCAN": -0.06, "HSE06": -0.09, "DD-PBE0": -0.04, "HISS": 0.08, "HSE06, relaxed": -0.1}, "barrier_eV": {"r²SCAN": 1.28, "HSE06": 1.32, "DD-PBE0": 1.38, "HISS": 1.57, "HSE06, relaxed": 1.32}, "barrier's_range_across_methods": {"eV": 0.29, "percent_of_their_mean": 21}, "zero-point_change_eV": -0.09, "rates": {"100 °C": {"prefactor_THz": 1300.0, "log10_of_the_rate_per_second": {"r²SCAN": -2.2, "HSE06": -2.7, "DD-PBE0": -3.5, "HISS": -6.1, "HSE06, relaxed": -2.7}, "range_in_decades": 3.8, "H's_rate_over_D's": 4.3}, "250 °C": {"prefactor_THz": 390.0, "log10_of_the_rate_per_second": {"r²SCAN": 2.2, "HSE06": 1.9, "DD-PBE0": 1.3, "HISS": -0.5, "HSE06, relaxed": 1.9}, "range_in_decades": 2.7, "H's_rate_over_D's": 2.3}, "400 °C": {"prefactor_THz": 240.0, "log10_of_the_rate_per_second": {"r²SCAN": 4.8, "HSE06": 4.5, "DD-PBE0": 4.1, "HISS": 2.6, "HSE06, relaxed": 4.5}, "range_in_decades": 2.1, "H's_rate_over_D's": 1.9}}}]}], "note_on_the_runs": "A run of rough relaxations has up to four, with the time of all and the steps of the longest.", "run_times": ["rough r²SCAN relaxations of a search, in our DFT code, 11 runs (151 atoms): 128 to 1,977 s each on 4 vCPUs (AMD EPYC, Intel Xeon).", "rough r²SCAN bands, with their saddles and descents, in our DFT code, 60 runs (151 atoms): 113 to 4,797 s each on 4 vCPUs (AMD EPYC, Intel Xeon).", "r²SCAN saddle search and single point, in our DFT code, 6 runs (151 atoms): 150 to 596 s each on 8 vCPUs (AMD EPYC, Intel Xeon).", "single points in HSE06, DD-PBE0, HISS, with the search for lower states, in our DFT code, 10 runs (151 atoms): 39 to 77 s each on one H100.", "HSE06 saddle search and single point, in our DFT code, 5 runs (151 atoms): 22 to 29 s each on one H100.", "r²SCAN relaxation and single point, in our DFT code, 5 runs (151 atoms): 111 to 200 s each on 8 vCPUs (AMD EPYC, Intel Xeon).", "HSE06 relaxation and single point, in our DFT code, 5 runs (151 atoms): 20 to 32 s each on one H100.", "the whole cell's rough r²SCAN force constants, by finite differences, in our DFT code, 7 runs (151 atoms): 143 to 178 s each on one H100."]}